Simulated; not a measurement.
{"formula": "Cu2MgSnTe4", "space_group": "I-42m", "property": "Pockels effect", "method": {"name": "r²SCAN perturbation theory for χ⁽²⁾, the Raman tensors and the Born charges, and r²SCAN+rVV10 finite displacements for the vibrations at Γ, in a clamped cell at 0 K and at low optical frequency", "program": "The DFT code, with our own scripts for combining those by Veithen, Gonze and Ghosez's formula", "known_error": "The error of these figures isn't known, since our tests against measurement counted no such run."}, "notes": ["Copper's filled 3d levels lie too high in r²SCAN, which often makes the gap far too narrow, so the electrons' response may be several times too large.", "If spin–orbit coupling, which this response leaves out, makes the real gap narrower than r²SCAN's is without it, the electrons' response is probably larger, and if it closes or inverts the gap these values don't hold.", "The remaining notes are on the crystal's structure and ground state.", "The ground state's two gaps alone don't show whether spin–orbit coupling has inverted the bands.", "r²SCAN+rVV10 puts Cu's and Ag's filled d levels too high, so such a compound's gap is typically 0.6 to 1.1 eV too narrow, and can close.", "With spin–orbit coupling a gap in r²SCAN+rVV10 is usually too narrow, unless the bands are inverted, so it needn't be nearer the real one than the gap without."], "caution": "Some of these results are doubtful; see the notes after them.", "structure": {"cell": {"a": 6.197, "c": 12.299}, "sites": [["Cu", "4d", 0, 0.5, 0.25], ["Mg", "2a", 0, 0, 0], ["Sn", "2b", 0, 0, 0.5], ["Te", "8i", 0.2497, 0.2497, 0.1405]], "relaxed_in": "r²SCAN+rVV10", "starting_structure": "a calculated one from the Open Quantum Materials Database"}, "values": {"largest_r_pm_per_V": null, "largest_n3r_pm_per_V": null, "largest_n3r_over_the_permittivity_along_the_field_pm_per_V": null}, "ground_state": {"method": "r²SCAN+rVV10", "program": "dft", "energy_above_hull_meV_per_atom": 28, "magnetic_order": "none"}, "notes_on_the_results": {"notes": ["This run failed a check, so its figures are only in these notes, as calculated, and aren't given as values. In r²SCAN+rVV10 the least direct gap is only 0.40 eV, under our limit of 0.7 eV, below which a response of third order depends strongly on the gap, and may not be converged.", "The electrons' response keeps r²SCAN's own gap, which is about 0.4 eV on its k-mesh, though a mesh can miss the band edges. The cell is clamped, as above its acoustic resonances, so the part that a piezoelectric strain adds is left out.", "r in pm/V, with its electrons' and its ions' parts in brackets, and x, y and z along a, b and c: r₆₃ = −17.0 (−17.6, +0.52), r₄₁ = −15.5 (−15.0, −0.47), and symmetry gives the rest.", "The largest coefficient for any polarisation of the light and direction of the field is 18.5 pm/V, for light polarised at θ = 58° from z and φ = 45° from x, and a field at θ = 49° from z and φ = 45° from x. The clamped permittivity along that field is 13.6.", "Of that coefficient, taken as positive, the electrons give +18.5 pm/V and the ions +0.07. The ions' largest parts come from the vibrations at 238 cm⁻¹ (−0.54 pm/V, with its kinetic energy 87% on Mg and 13% on Te), 168 cm⁻¹ (+0.49 pm/V, with 61% on Cu and 38% on Te) and 178 cm⁻¹ (−0.46 pm/V, with 51% on Sn and 48% on Te).", "The electrons' refractive index n at low frequency is 3.336 for light polarised across c and 3.609 along it. A field E changes the refractive index n by −n³rE/2.", "The product n³r reaches 743 pm/V, for about the same light and field as r.", "The ratio of n³r to the clamped permittivity along the field reaches 55.5 pm/V, for about the same light and field as n³r."]}, "run_times": {"this_property": ["r²SCAN DFPT Raman tensors and χ⁽²⁾ with their ground state (8 atoms, 4×4×4 k-mesh, 9×9×9 k-mesh for the density and further k-points of its own for the field's response): 13 min on 16 vCPUs (AMD EPYC).", "r²SCAN+rVV10 finite-difference Γ-point phonons with their ground state (8 atoms, 144 k-points): 61 s on 16 vCPUs (AMD EPYC).", "r²SCAN DFPT permittivity and Born charges with their ground state (8 atoms, 144 k-points, 10×10×10 k-mesh for the density and further k-points of its own for the field's response): 90 s on 16 vCPUs (AMD EPYC).", "Together these used 4.2 vCPU-hours."]}}